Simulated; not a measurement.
{"step": "Al(CH3)3Br* → Al(CH3)2Br* + CH3*", "face": "γ-TiAl(110)", "about": "Part of a network of reactions for the thermal atomic layer deposition of TiAl on itself. The slab was cut from the crystal at rev-vdW-DF2's lattice (a = 2.808, c = 4.064 Å), and is 8.4 Å thick, with its lowest 57% of atoms held and Al outermost. Its indices are those of the usual four-atom cell, whose a is √2 times that one. In rev-vdW-DF2 it had the lowest surface energy, by only 1 to 3%, of 8 endings of 5 low-index faces that aren't polar, each in its smallest cell, at chemical potentials midway between those of the film's equilibria with its two neighbouring solids. In rev-vdW-DF2's tests of this slab with Cl, CO and an adatom, a finer k-mesh than the energies' moved an energy of adsorption by up to 0.02 eV (1.3%), a wider cell (where the site was the same) by 0.02 eV (1.4%), and more held layers by 0.09 eV (6.0%), where the percentages are of those energies' mean size. The film is taken to be this form of the crystal, though it may grow in another, or be amorphous. The clean slab has no moment in rev-vdW-DF2, but r²SCAN+rVV10 has a magnetic state that is 5 meV an atom lower, which isn't used.", "method": "Plane-wave PAW DFT in our DFT code. rev-vdW-DF2 made the structures and vibrations, from starts that learned potentials proposed, and r²SCAN+rVV10, optB88-vdW and RPBE are single points on those structures. optB88-vdW is close kin to rev-vdW-DF2, so their agreement shows little, and RPBE has no dispersion, so it binds large fragments too weakly. A star marks what is adsorbed. Each fragment is alone in its cell on a clean face, where a film that grows is crowded and rough. Energies are electronic, with no zero-point energy unless they say so. The slab is Al48Ti36, with its lowest 48 atoms held, in a cell of 1.37 nm² by 27.5 Å, with a dipole correction. Its k-mesh is 2×2 shifted for structures and 3×3 for energies, which are extrapolated from a Gaussian smearing of 0.2 eV. Each energy had a search for lower electronic states. rev-vdW-DF2's also tested for a magnet, and the other methods have spin only where it found one. Wavenumbers are with the slab held still, so by the reduced mass the stretch of a bond to one of its atoms is too low, by up to about half where that atom is much the lighter. Reactants and products are each at their lowest found, and apart, from runs that aren't among those timed here. Atoms count as bonded within 1.22 times the sum of their covalent radii plus 0.1 Å, and hollows of different stacking aren't told apart.", "search": "The learned potential PET-MAD began 36 scans and 80 guesses with the bonds half made, and refined the lowest, which it also tried at 24 other places. Another learned potential climbed from 32 copies of the lowest tops. DFT tried 3 of the lowest paths, and a lower one may exist. Moves between sites and conformers are taken to be faster than the step. One calculator jumped between all these structures, which is the likely cause of any warning on its trajectory's energy.", "known_errors": ["Against 15 barriers of small molecules on Ru, Rh, Ir and NiAl, derived from measurements (three are those of functionals that match molecular beams, one of them RPBE), the mean absolute error was 0.41 eV (46% of the mean size) in rev-vdW-DF2, 0.50 (55%) in r²SCAN+rVV10, 0.35 (39%) in optB88-vdW and 0.16 (18%) in RPBE. On average rev-vdW-DF2 put the 7 from the gas 0.56 eV (77%) too low, the 5 splittings on the surface 0.29 eV (31%) too low and the 3 recombinations 0.28 eV (22%) too high. In rev-vdW-DF2, 29 differences between them of over 0.2 eV (0.87 on average) were 58% off, and 86% had the right sign. So rev-vdW-DF2 missed our pass mark (0.2 eV and 25%, with differences under 50% off and 85% right in sign). RPBE met it. Trends between faces are barely tested. No measured case had a halogen, a precursor or a large ligand, or was on Mo or a silicide.", "In all 26 whole reactions that were checked against tabulated enthalpies (of metal halides, carbonyls and RuO₄), all four methods put the way from the gaseous precursor to the film too far uphill, by a mean 1.6 to 1.9 eV a molecule (47% to 57% of the mean size). Their spread doesn't show this error, and how it's shared among the steps is unknown.", "A random 162 steps were searched again on PET-MAD alone, about three times as hard and from another seed. In rev-vdW-DF2 its top was over 0.1 eV lower (about 14% of a typical barrier) in 24, and that much higher in 11. Only 10 of the lower ones were converged saddles that lead to the products, and those were at most 0.5 eV lower.", "As a test of the program alone, VASP made r²SCAN+rVV10 single points on the same structures for 1099 steps of smaller fragments without spin. Its barriers differed from our DFT code's by a mean 0.004 eV (0.6% of their mean size), and by at most 0.03."], "outcome": "The top is a saddle that was converged on DFT's forces, with a negative curvature along its mode. DFT relaxations from its two sides gave the structures before and after it. Those could stop at 0.05 eV/Å, so either may be a shelf and no true minimum.", "top_above_the_reactants_eV": {"r²SCAN+rVV10": 0.69, "optB88-vdW": 0.69, "RPBE": 0.96}, "reaction_energy_eV": {"rev-vdW-DF2": -0.47, "r²SCAN+rVV10": -0.55, "optB88-vdW": -0.38, "RPBE": -0.31, "range": "0.24 eV, 56% of their mean size (0.17 eV without RPBE)", "signs": "agree"}, "rates": {"about": "By transition-state theory, at kT/h over the highest in free energy of the top and the two sides, with no tunnelling, diffusion or count of equivalent paths. Where two fragments meet, a constant is per site, and is to be multiplied by both coverages. The adsorbate's atoms vibrate harmonically on a rigid slab, with imaginary modes and those under 50 cm⁻¹ raised to that, which understates the entropy of what is loosely bound.", "°C": [200, 300, 400], "forward": {"rev-vdW-DF2_zero_point_change_to_the_top_eV": -0.02, "rev-vdW-DF2_prefactor_over_the_top_at_300_°C_per_s": "6.5e+11", "log10_rate_constant_per_s": {"rev-vdW-DF2": [5.3, 6.5, 7.2], "r²SCAN+rVV10": [4.8, 6.0, 6.8], "optB88-vdW": [4.8, 6.0, 6.8], "RPBE": [1.8, 3.6, 4.8], "range": [3.5, 2.9, 2.4], "range_without_RPBE": [0.5, 0.5, 0.4]}}, "backward": {"rev-vdW-DF2_zero_point_change_to_the_top_eV": 0.0, "rev-vdW-DF2_prefactor_over_the_top_at_300_°C_per_s": "9.5e+11", "log10_rate_constant_per_s": {"rev-vdW-DF2": [0.3, 2.3, 3.7], "r²SCAN+rVV10": [-1.1, 1.1, 2.7], "optB88-vdW": [0.6, 2.6, 3.9], "RPBE": [-1.6, 0.8, 2.4], "range": [2.2, 1.8, 1.5], "range_without_RPBE": [1.7, 1.5, 1.2]}}}, "in_rev-vdW-DF2": {"apart": {"Al(CH3)3Br*": "Br to 1 Al; C to 1 Al", "Al(CH3)2Br*": "Al to 4 Al and 1 Ti; Br to 1 Al; C to 1 Al", "CH3*": "C to 1 Al"}, "along_the_path": {"before": {"eV_against_the_top_on_the_structures_mesh": -0.54, "parting_Al1–C7_Å": 2.31, "bonded": "Br to 1 Al; C to 1 Al"}, "top": {"eV_against_the_top_on_the_structures_mesh": 0.0, "parting_Al1–C7_Å": 3.11, "bonded": "Br to 1 Al; C to 1 Al and 2 Ti"}, "after": {"eV_against_the_top_on_the_structures_mesh": -0.87, "parting_Al1–C7_Å": 4.86, "bonded": "Al to 4 Al and 1 Ti; Br to 1 Al; C to 1 Al and 2 Ti; C to 1 Al"}}, "at_the_top": {"bonds_to_the_slab_Å": {"Br2–Al(s)": [2.98], "C7–Al(s)": [2.06], "C7–Ti(s)": [2.62, 2.65]}, "own_bonds_Å": {"Al1–Br2": 2.34, "Al1–C3": 1.95, "Al1–C11": 1.95}, "bader_charge_e": -0.95, "bader_charges_e": {"Al1": 2.21, "Br2": -0.81, "C3": -0.75, "C7": -0.84, "C11": -0.74}, "work_function_eV": {"clean": 4.29, "with_it": 3.87}, "d_band_centre_of_the_bonded_atoms_when_clean_eV": 1.13, "largest_move_of_a_slab_atom_Å": 0.32, "wavenumbers_cm-1": "22i 19 22 39 61 87 109 131 134 139 151 180 204 312 412 454 523 558 579 629 661 671 702 717 1143 1184 1187 1271 1352 1392 1392 1397 1401 2662 2811 2844 2923 2924 2992 2992 3009 3014", "structure_Å": "Al1 0.00 0.00 3.46; Br2 1.53 1.71 3.00; C3 0.82 -1.75 3.76; H4 1.67 -1.92 3.08; H5 0.10 -2.57 3.64; H6 1.21 -1.79 4.79; C7 -1.52 -1.30 1.07; H8 -0.93 -0.35 1.17; H9 -2.23 -1.29 1.94; H10 -0.88 -2.19 1.23; C11 -1.77 0.67 3.94; H12 -2.18 1.31 3.15; H13 -1.70 1.29 4.85; H14 -2.49 -0.14 4.14; Al(s) 1.16 1.49 0.06; Ti(s) -1.02 -2.63 -1.13; Ti(s) -1.01 0.08 -1.13; Al(s) -3.30 -1.28 0.04"}}, "run_times": ["a search for a fragment's poses with the learned potential PET-MAD (98 atoms): 1,285 s on 16 vCPUs (Intel Xeon).", "a search for a step's saddles with the learned potential PET-MAD (98 atoms): 5,805 s on 16 vCPUs (AMD EPYC).", "rev-vdW-DF2 search for a saddle and its ends in our DFT code, with the learned potential PET-MAD choosing the steps (98 atoms): 3,053 s on 16 vCPUs (Intel Xeon).", "rev-vdW-DF2 relaxation of a slab in our DFT code (84 atoms): 24 s on 16 vCPUs (AMD EPYC).", "rev-vdW-DF2 single point on a slab in our DFT code, with a search for lower electronic states, 3 runs (84 to 98 atoms): 22 to 754 s each on 16 vCPUs (AMD EPYC, Intel Xeon).", "r²SCAN+rVV10 single point on a slab in our DFT code, with a search for lower electronic states, 2 runs (84 to 98 atoms): 122 to 164 s each on 16 vCPUs (AMD EPYC).", "optB88-vdW single point on a slab in our DFT code, with a search for lower electronic states, 2 runs (84 to 98 atoms): 37 to 50 s each on 16 vCPUs (AMD EPYC).", "RPBE single point on a slab in our DFT code, with a search for lower electronic states, 2 runs (84 to 98 atoms): 27 to 44 s each on 16 vCPUs (AMD EPYC).", "searches for saddles and their ends with a learned potential, and not DFT (98 atoms): 9 s on one shared H100.", "rev-vdW-DF2 force constants of an adsorbate by finite differences in our DFT code, 3 runs (98 atoms): 430 to 735 s each on 16 vCPUs (AMD EPYC)."]}